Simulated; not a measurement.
{"formula": "Lu(OH)2Br", "space_group": "P2_1/m", "property": "band gap under pressure", "method": {"name": "r²SCAN+rVV10, from cells of slightly less and more volume with the shape and atoms relaxed, at 0 K", "program": "dft", "known_error": "In our tests of r²SCAN on nine mostly stiff crystals without moments, the gap's dE/d ln V was on average 1.0 eV from the measured one and its dE/dP 7 meV per GPa, though a soft crystal's error per GPa can be many times that."}, "notes": ["Its molecules, chains or layers are only weakly bound to one another, so the modulus, and any slope per GPa, is rough.", "The remaining notes are on the crystal's structure and ground state.", "The gap in r²SCAN+rVV10 is typically 20 to 30% too narrow, by our tests."], "caution": "Some of these results are doubtful; see the notes after them.", "structure": {"cell": {"a": 6.172, "b": 3.565, "c": 6.832, "beta": 105.12}, "sites": [["Lu", "2e", 0.2203, 0.25, 0.4002], ["O", "2e", 0.0431, 0.25, 0.6529], ["O", "2e", 0.6068, 0.25, 0.4154], ["H", "2e", 0.1308, 0.25, 0.7932], ["H", "2e", 0.6244, 0.25, 0.2785], ["Br", "2e", 0.7228, 0.25, 0.9227]], "relaxed_in": "r²SCAN+rVV10", "starting_structure": "a calculated one, made by putting other elements into a structure from the Materials Project or the Crystallography Open Database and relaxing it with the learned potential PET-OMat"}, "values": {"gap_slope_with_pressure_meV_per_GPa": null, "gap_slope_with_log_volume_eV": null, "least_direct_gap_slope_with_log_volume_eV": null, "hydrostatic_bulk_modulus_GPa": 53.4}, "ground_state": {"method": "r²SCAN+rVV10", "program": "dft", "energy_above_hull_meV_per_atom": 0, "band_gap_eV": 4.52, "magnetic_order": "none"}, "notes_on_the_results": {"notes": ["With 2% less and more volume (steps of 0.02 in ln V), and the shape and atoms relaxed, the pressure changes by +1.15 and −0.99 GPa, which is a bulk modulus of 53.4 GPa. Each 1% of volume changes a by 0.35%, b by 0.10% and c by 0.45%, and the angles too.", "The r²SCAN+rVV10 gap changes by −28 meV when squeezed and by +3 meV when stretched. Those make no single slope. The squeezed side alone gives a dE/d ln V of 1.41 eV and the stretched side 0.17, and neither counts as a result.", "The least direct gap changes by −28 meV when squeezed and by +3 meV when stretched. Those make no single slope. The squeezed side alone gives a dE/d ln V of 1.41 eV and the stretched side 0.17, and neither counts as a result."]}, "run_times": {"this_property": ["r²SCAN+rVV10 relaxation in a fixed cell, 9 runs (12 atoms, 270 k-points): from 6 s (1 step) to 29 s (6 steps) on 16 vCPUs, summing to 2.3 min.", "r²SCAN+rVV10 single point with band energies, 3 runs (12 atoms, 72 k-points, bands at 77 k-points): 5 to 7 s each on 16 vCPUs (Intel Xeon), summing to 18 s.", "Together these used 41 vCPU-minutes."]}}